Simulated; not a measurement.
{"formula": "TaH2", "space_group": "Fm-3m", "property": "surface energy and work function", "of": {"face": "(1 1 1)", "termination": "H, with Ta at 0.65 Å beneath it as cut"}, "method": {"name": "r²SCAN on a slab", "program": "dft", "known_error": "In our r²SCAN tests, work functions were 0.2 eV too low on average and up to 0.7 (37 faces of 16 crystals), and five elements' mean surface energies within 21% of measurement; compounds' are untested."}, "notes": ["The surface stress is rough: in our test on one face of a metal, it went from 0.8 to 1.9 N/m with the mesh and the thickness.", "The cut breaks 34.0 Ta–Ta (3.19 Å) and 22.7 Ta–H (1.95 Å) bonds per nm², for the two new faces together.", "The slab is bare and stoichiometric. A learned potential (PET-OMat) chose its cut and starting positions, from which r²SCAN relaxed it. A reconstruction may have been missed, and no other thickness was tried.", "The values leave out spin–orbit coupling.", "The remaining notes are on the crystal's structure and ground state.", "A real form can lie above another if it is made at high pressure or temperature. DFT can also misrank two forms, as r²SCAN puts rutile above anatase, and hcp Co above bcc."], "caution": "The crystal's structure or ground state is in some doubt; see the notes after the results.", "values": {"surface_energy_J_per_m2": 1.06, "work_function_eV": 4.02, "tensile_surface_stress_averaged_over_directions_N_per_m": 4.1, "outer_atoms_move_out_from_slab_middle_A": {"H": 0.1}}, "structure": {"cell": {"a": 4.511}, "sites": [["Ta", "4a", 0, 0, 0], ["H", "8c", 0.25, 0.25, 0.25]], "relaxed_in": "r²SCAN", "starting_structure": "a calculated one from the Materials Project", "slab": {"atoms": 18, "thickness_A": 15.6, "surface_cell": {"a": 3.19, "b": 3.19, "gamma": 120.0}}}, "ground_state": {"method": "r²SCAN", "program": "dft", "energy_above_hull_meV_per_atom": 45, "magnetic_order": "none"}, "notes_on_the_results": {"notes": ["The remaining notes are on the crystal's structure and ground state.", "Another structure of this formula, one from OQMD in space group P6_3mc, lies 35 meV per atom below the crystal."]}, "run_times": {"this_property": ["The learned potential PET-OMat, first guess at the structure, which DFT may not use (3 atoms): 7 s on 4 vCPUs (AMD EPYC).", "The learned potential PET-OMat, screening and relaxations of candidate slabs, 3 runs (at most 112 atoms): from 45 s (1 face) to 2.1 min (7 faces) on 16 vCPUs, summing to 3.6 min.", "r²SCAN relaxation in a fixed cell, 4 runs (cell with vacuum): from 8 s (18 atoms, 144 k-points, 6 steps) to 60 s (60 atoms, 48 k-points, 6 steps) on 16 vCPUs (AMD EPYC), summing to 2.3 min.", "r²SCAN single point, 4 runs: from 16 s (18 atoms, 289 k-points, cell with vacuum) to 49 s (6 atoms, 4,437 k-points) on 4 vCPUs (AMD EPYC), summing to 2.1 min.", "r²SCAN single point, 4 runs: from 15 s (6 atoms, 4,182 k-points) to 45 s (42 atoms, 153 k-points, cell with vacuum) on 16 vCPUs (AMD EPYC), summing to 2.0 min.", "Together these used 2.3 vCPU-hours.", "These runs were for 4 cuts of its faces together."]}}